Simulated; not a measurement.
{"formula": "FeNi2Rh3", "space_group": "Cmmm", "property": "orbital make-up of the electronic states", "method": {"name": "r²SCAN, with Löwdin's projections of the states", "program": "our DFT code", "known_error": "In our tests on 61 crystals, our DFT code and VASP agreed within 0.05 eV on a centre and 1 point on a share nine times in ten, but another choice of orbitals often changes a share by 10 to 60% of itself, and typically moves a centre by 0.1 eV, or by 0.3 for an early metal's d and 0.7 for a metal's p."}, "notes": ["Our DFT code projects the states on free atoms' orbitals, made orthogonal by Löwdin's method, and our own script averages over energy, so counts and shares are approximate.", "A shell's centre is the mean energy of the middle 80% of its filled states, over all its element's atoms, and its marks are the means around their 10% and 90% points. Its count includes its share of the bonds, so a formally empty shell has one too.", "Energies are from the Fermi level, and states are counted down to −12 eV. A shell may have gaps between its marks, so its centre is a mean and needn't be a level. Weight in a distant band can pull a mark far out, and the centre too.", "Densities of states are of both spins, and are converged to about 5%, except beside narrow peaks and in dips. Those at the Fermi level are averaged over about 0.1 eV, so beside a steep edge they take in its tail.", "The rest of the states lies in shells that aren't named, such as most elements' outer s, or in no orbital, as between the atoms. Most metals' empty p shells aren't projected on, so their neighbours' counts and shares take in part of that weight.", "The remaining notes are on the crystal's structure and ground state.", "r²SCAN puts the magnetic metals Cr, Fe and Co too low in energy beside many of their compounds, so one that has been made can seem unstable, most of all where that element is among its competing phases.", "r²SCAN can give a metal moments that are too large, or that the real one lacks, and can choose the wrong order."], "caution": "The crystal's structure or ground state is in some doubt; see the notes after the results.", "structure": {"cell": {"a": 3.763, "b": 11.298, "c": 7.176}, "sites": [["Fe", "4i", 0, 0.3408, 0], ["Ni", "2a", 0, 0, 0], ["Ni", "2d", 0, 0, 0.5], ["Ni", "4j", 0, 0.3318, 0.5], ["Rh", "4l", 0, 0.5, 0.254], ["Rh", "8n", 0, 0.1665, 0.251]], "relaxed_in": "r²SCAN", "starting_structure": "a calculated one from the Alexandria database"}, "values": {"filled_shells": {"Fe 3d": {"electrons_per_atom": 6.5, "centre_eV": -3.4, "lower_mark_eV": -5.3, "upper_mark_eV": -0.9}, "Ni 3d": {"electrons_per_atom": 8.7, "centre_eV": -2.19, "lower_mark_eV": -4.2, "upper_mark_eV": -0.6}, "Rh 4d": {"electrons_per_atom": 8.3, "centre_eV": -2.84, "lower_mark_eV": -5.2, "upper_mark_eV": -0.6}}, "states_at_the_fermi_level_per_eV_per_atom": 0.83, "mean_states_per_eV_per_atom_in_ranges_from_the_fermi_level": {"−1.5 to 0 eV": 1.61, "−0.3 to 0 eV": 1.01, "0 to 0.3 eV": 0.8, "0 to 1.5 eV": 0.79}, "shares_at_the_fermi_level_percent": {"Rh 4d": 49, "Ni 3d": 32, "Fe 3d": 9, "the rest": 11}, "states_at_the_fermi_level_per_eV_per_atom_of_its_element": {"Fe 3d": 0.43, "Ni 3d": 0.79, "Rh 4d": 0.81}}, "ground_state": {"method": "r²SCAN", "program": "our DFT code", "energy_above_hull_meV_per_atom": 60, "magnetic_order": "ferromagnetic"}, "notes_on_the_results": {"notes": ["Within 1.5 eV of the Fermi level the density of states, per eV and atom and averaged over about 0.1 eV, is highest (2.00) at the lower end of that range. Within 1.5 eV of the Fermi level it is lowest (0.67) at +1.15 eV.", "The remaining notes are on the crystal's structure and ground state.", "The ground state leaves out spin–orbit coupling, which is strong on Rh, and can change or remove the moments, and with them the order and any gap."]}, "run_times": {"this_property": ["Our DFT code, r²SCAN single point with density of states (12 atoms, 500 k-points, 2,916-point k-mesh for the density of states, spin-polarised): 2.4 min on 16 vCPUs (Intel Xeon)."]}}